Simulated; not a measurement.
{"formula": "Sr2CaNpN4", "space_group": "Fmm2", "property": "Mössbauer parameters", "of": {"nucleus": "237Np"}, "method": {"name": "r²SCAN", "program": "dft", "known_error": "In our tests its isomer shifts missed 6 measured ones by 6 mm/s on average, of a range of 92."}, "notes": ["The parameters are for atoms at rest. They are calculated with harder PAW data than usual. Velocities are for the γ ray of 59.54 keV. The coupling is eQVzz, for the ground level's tabulated quadrupole moment Q of +3886 mb (Stone, IAEA, INDC(NDS)-0833, 2021).", "The isomer shift is against NpAl₂, from the density at the nucleus by a straight line that is fitted to the measured shifts of 6 sites. So few sites, of which only one is in a metal, make the known error itself unsure. The one of Np(VI) was missed by 16 mm/s when it was left out of the fit. We haven't compared this nucleus's calculated couplings with measured ones.", "Spin–orbit coupling is left out, which can move the gradients at and beside Np. In our tests it moved some heavy elements' by next to nothing, and Bi's in Bi₂Se₃ by over half.", "The gradients are those of the magnetic state, whose order, uneven filling of the orbitals or slight distortion can give a site a gradient or an asymmetry that the structure's symmetry forbids.", "The remaining notes are on the crystal's structure and ground state.", "A partly filled 5f shell has several states in r²SCAN, and a calculation can end in one that is up to 0.1 eV per atom above the lowest, with another gap and another ranking of the magnetic orders.", "The ground state's moments on neptunium are the spins alone, without the orbital moments that spin–orbit coupling brings. The real moments on neptunium, and their order, may be quite different, or they may vanish.", "r²SCAN puts the filled 5f levels of neptunium too high and the empty ones too low, so the real gap may be much wider than r²SCAN's.", "With spin–orbit coupling a gap in r²SCAN is usually too narrow, so it needn't be nearer the real one than the gap without.", "r²SCAN can choose the wrong magnetic order, or give one to a crystal that really has none."], "values": {"sites": {"Np": {"isomer_shift_mm_per_s": -43, "quadrupole_coupling_mm_per_s": null}}}, "structure": {"cell": {"a": 6.992, "b": 10.733, "c": 6.991}, "sites": [["Sr", "8b", 0.25, 0.25, 0], ["Ca", "4a", 0, 0, 0.2497], ["Np", "4a", 0, 0, 0.747], ["N", "8c", 0, 0.1826, 0.7502], ["N", "8d", 0.2447, 0, 0.5048]], "relaxed_in": "r²SCAN", "starting_structure": "a calculated one, made by putting other elements into a structure from the Materials Project or the Crystallography Open Database and relaxing it with the learned potential PET-OMat"}, "ground_state": {"method": "r²SCAN", "program": "dft", "energy_above_hull_meV_per_atom": 36, "magnetic_order": "antiferromagnetic"}, "notes_on_the_results": {"notes": ["At Np the calculation gives a quadrupole coupling eQVzz of +51.29 mm/s, from Vzz = +26.2 along b (towards a neighbouring N) and η = 0.04, with Vzz in 10²¹ V/m².", "No quadrupole coupling is given as a value, since the f shell may be partly filled, and this calculation can't be relied on for which of its orbitals are filled.", "No hyperfine field is given, since at Np it usually comes mostly from the 5f electrons' orbital moment, which needs spin–orbit coupling."]}, "run_times": {"this_property": ["r²SCAN single point with electric field gradients (16 atoms, 144 k-points, spin-polarised, 800 eV cutoff): 89 s on 16 vCPUs (Intel Xeon)."]}}